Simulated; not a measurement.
{"formula": "Mn5Si3O12", "space_group": "I4_1/a", "property": "effective masses", "method": {"name": "r²SCAN+U without spin–orbit coupling or phonons, as the bare bands' conductivity masses, averaged over each edge's carriers at 300 K", "program": "The DFT code and BoltzTraP2 26.3.1"}, "notes": ["A carrier's mass is the harmonic mean over directions.", "The distance to the next band is the least at one k-point, among the states within 0.1 eV of the edge.", "A density-of-states mass is that of one band with both spins which would hold as many carriers.", "The moments are held in their order, which a real crystal may have lost at 300 K. Another order, even of nearly the same energy, can halve or double a heavy mass.", "These masses can depend strongly on the U, and with the same U two codes differed by a quarter in one of our tests. Real carriers in such a crystal may hop as small polarons, which are left out.", "The remaining notes are on the crystal's structure and ground state.", "The measured crystal that matches it was made under high pressure, and may be only metastable at normal pressure.", "In our tests on oxides of divalent Mn or Ni, the gap in r²SCAN with a U was mostly too narrow, by up to 1.8 eV.", "r²SCAN+U can choose the wrong magnetic order, or give one to a crystal that really has none.", "With a U, an order of the d orbitals can distort a crystal far more than it really does."], "caution": "Some of these results are doubtful; see the notes after them.", "structure": {"origin_choice": 2, "cell": {"a": 11.811, "c": 11.895}, "sites": [["Mn", "8c", 0, 0, 0], ["Mn", "8d", 0, 0, 0.5], ["Mn", "8e", 0, 0.25, 0.3722], ["Mn", "16f", 0.126, 0.0019, 0.7512], ["Si", "4a", 0, 0.25, 0.125], ["Si", "4b", 0, 0.25, 0.625], ["Si", "16f", 0.1244, 0.4956, 0.7598], ["O", "16f", 0.035, 0.0495, 0.33], ["O", "16f", 0.0362, 0.4421, 0.8535], ["O", "16f", 0.0466, 0.153, 0.0385], ["O", "16f", 0.0532, 0.3426, 0.5354], ["O", "16f", 0.1485, 0.0409, 0.5444], ["O", "16f", 0.1677, 0.4676, 0.0624]], "relaxed_in": "r²SCAN+U (U = 1.7 eV on Mn)", "starting_structure": "a measured one from the Crystallography Open Database"}, "values": {"electron_mass_mₑ": 12, "electron_masses_by_direction_mₑ": {"in the ab plane": 9.8, "along c": 21}, "electron_density_of_states_mass_mₑ": 4.5, "effective_density_of_conduction_states_at_300_K_per_cm3": 2.4e+20, "conduction_bottom_at": "Γ", "distance_to_the_next_conduction_band_of_its_spin_eV": 0.0, "distance_to_the_conduction_bottom_of_the_other_spin_eV": 1.83, "hole_mass_mₑ": 18, "hole_masses_by_direction_mₑ": {"in the ab plane": 15, "along c": 28}, "hole_density_of_states_mass_mₑ": 6.1, "effective_density_of_valence_states_at_300_K_per_cm3": 3.8e+20, "valence_top_at": "Γ", "distance_to_the_next_valence_band_of_its_spin_eV": 0.0, "distance_to_the_valence_top_of_the_other_spin_eV": 1.61}, "ground_state": {"method": "r²SCAN+U", "program": "dft", "energy_above_hull_meV_per_atom": 40, "magnetic_order": "ferromagnetic", "kind_of_order_is_decided_in_this_method": false}, "notes_on_the_results": {"notes": ["The gap of these bands, 1.29 eV, is well under HSE06's, 2.79, but HSE06 can overstate the gaps of such compounds, so either may be the nearer.", "The remaining notes are on the crystal's structure and ground state.", "The crystal's relaxation began in space group Ia-3d with 80 atoms in the primitive cell, and didn't keep that symmetry.", "The magnetic order is undecided, since the lowest states are too close to rank with confidence.", "The gap depends on the order: in r²SCAN+U and on the same k-points, another state, with opposed spins and no net moment, has a gap that is 0.17 eV wider."], "on_the_method": {"known_error": "We have no test on magnets or on bands as narrow as its electrons' and holes', whose masses depend strongly on the functional and the U, and whose real carriers often hop as small polarons."}}, "run_times": {"this_property": ["r²SCAN+U single point with band energies, 9 runs (80 atoms, 4×4×4 k-mesh, spin-polarised): from 81 s (bands at 14 k-points) to 5.5 min (bands at 108 k-points) on 16 vCPUs (AMD EPYC), summing to 34 min.", "BoltzTraP2, band interpolation and Boltzmann transport (80 atoms, 18 bands, 93 irreducible k-points): 4 s on 4 vCPUs (AMD EPYC).", "Together these used 9.1 vCPU-hours."]}}